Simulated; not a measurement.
{"formula": "SiSe2", "space_group": "Ibam", "property": "relaxed structure and ground state", "method": {"name": "r²SCAN", "program": "dft", "in_general": "The crystal is relaxed with density functional theory in a plane-wave PAW code, using r²SCAN, a meta-GGA functional, with spin. DFT starts from a learned potential's guess (PET-MAD or PET-OMat) where that lies near the starting structure, and from the starting structure too where the guess goes far. A few collinear magnetic orders are tried wherever a moment survives, and the relaxation keeps the starting symmetry unless such an order lowers it. All this is at 0 K, for perfectly ordered crystals, without zero-point energy, spin–orbit coupling, a Hubbard U or long-range dispersion forces."}, "values": {"volume_Å3_per_atom": 30.58, "density_g_per_cm3": 3.37, "formation_energy_eV_per_atom": -0.517, "cohesive_energy_eV_per_atom": 3.76, "band_gap_eV": 2.31, "least_direct_gap_eV": 2.44, "magnetic_order": "none"}, "structure": {"cell": {"a": 6.237, "b": 10.008, "c": 5.878}, "sites": [["Si", "4a", 0, 0, 0.25], ["Se", "8j", 0.203, 0.1205, 0]], "relaxed_in": "r²SCAN", "starting_structure": "a measured one from the Crystallography Open Database", "before_relaxation": {"space_group": "Ibam", "cell": {"a": 5.998, "b": 9.669, "c": 5.851}, "sites": [["Si", "4a", 0, 0, 0.25], ["Se", "8j", 0.2116, 0.1234, 0]]}}, "measured": ["Measured at an unlisted temperature: a = 5.998 Å, b = 9.669 Å and c = 5.851 Å (Peters and Krebs, Acta Crystallographica B 38, 1270, 1982; COD 2107125). The relaxed volume is 8.1% larger. In the measured cell, the relaxed fractional coordinates put every atom within 0.06 Å of its measured place."], "notes_on_the_results": {"notes": ["Relaxed SiSe₂: space group Ibam, 6 atoms in the primitive cell, 30.58 Å³ per atom, 3.37 g/cm³", "Neighbours: Si has 4 Se at 2.28 Å [SiSe₄ tetrahedron, angles 100 to 116°]. Se has 2 Si at 2.28 Å (80° apart). The shortest Si–Si distance is 2.94 Å.", "The strongest bonds, judged by their lengths, form chains, and the shortest contact between those is Se–Se at 3.96 Å.", "Formation energy: −0.517 eV per atom, from Si (space group Fd-3m) and trigonal Se (space group P3_121).", "Magnetism: no moments survive from a start with parallel spins.", "Band gap (r²SCAN): 2.31 eV, indirect, from a point near k = (0.6, 0, 0) to the zone-boundary point k = (0, 1, 0). The least direct gap is 2.44 eV, at the zone-boundary point k = (0, 1, 0). Here k is in the reciprocal axes of the conventional cell."]}, "run_times": {"this_calculation": ["r²SCAN single point (6 atoms, 48 k-points, spin-polarised): 6 s on 4 vCPUs (AMD EPYC).", "r²SCAN relaxation (6 atoms, 48 k-points, 7 steps): 11 s on 4 vCPUs (Intel Xeon).", "r²SCAN relaxation (6 atoms, 240 k-points, 2 steps): 4 s on 16 vCPUs (AMD EPYC).", "r²SCAN single point with band energies, 2 runs (6 atoms, 48 k-points): 5 s (bands at 11 k-points) and 11 s (bands at 76 k-points) on 4 vCPUs (Intel Xeon).", "Together these used 3.3 vCPU-minutes."]}}